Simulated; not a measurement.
{"formula": "Ga4AsP3", "space_group": "P-43m", "property": "surface energy and band edges", "of": {"face": "(1 0 0)", "terminations": ["half a plane of Ga, with 2 P at 1.35 Å beneath it as cut", "half a plane of Ga, with AsP at 1.40 Å beneath it as cut"]}, "method": {"name": "r²SCAN on a slab, with HSE06 for the band edges that are marked so", "program": "dft", "known_error": "In our tests on ten faces, ionisation energies were on average 0.4 eV off in HSE06 and 0.8 in r²SCAN, and up to 1.1 and 1.7 too low (MgO), and seven faces' affinities 0.3 and 0.4 eV off on average, and up to 0.9 and 1.2; the surface energy is untested."}, "notes": ["The band edges are the crystal's own, and leave out the face's states in the gap, which either side may hold.", "The cut leaves half of one plane on each side, and a face that ends in a whole plane can have very different values.", "The cut breaks 9.9 Ga–P (2.37 Å) and 3.3 Ga–As (2.42 Å) bonds per nm², for the two new faces together.", "The slab's two sides differ, so its energy and stress are their means, and any pair of numbers is in the order of the terminations.", "The slab is bare and stoichiometric. A learned potential (PET-OMat) chose its cut and starting positions, from which r²SCAN relaxed it, with its middle held. A reconstruction may have been missed.", "The remaining notes are on the crystal's structure and ground state.", "The gap in r²SCAN is typically 20 to 30% too narrow, by our tests."], "caution": "Some of these results are doubtful; see the notes after them.", "values": {"mean_surface_energy_J_per_m2": 1.17, "ionisation_energy_eV": [5.02, 4.93], "electron_affinity_eV": [3.45, 3.37], "ionisation_energy_hse06_eV": [5.21, 5.13], "electron_affinity_hse06_eV": [3.27, 3.19], "empty_surface_states_below_conduction_bottom_eV": 0.42, "mean_tensile_surface_stress_averaged_over_directions_N_per_m": -0.1, "outer_atoms_move_out_from_slab_middle_A": [{"Ga": -1.06}, {"Ga": -1.11}]}, "structure": {"cell": {"a": 5.505}, "sites": [["Ga", "4e", 0.2542, 0.2542, 0.2542], ["As", "1a", 0, 0, 0], ["P", "3c", 0, 0.5, 0.5]], "relaxed_in": "r²SCAN", "starting_structure": "an ordered model of a disordered alloy, made by putting other elements into a structure from the Materials Project or the Crystallography Open Database and relaxing it with the learned potential PET-OMat", "slab": {"atoms": 32, "thickness_A": 22.0, "surface_cell": {"a": 5.5, "b": 5.5, "gamma": 90.0}}}, "ground_state": {"method": "r²SCAN", "program": "dft", "energy_above_hull_meV_per_atom": 6, "magnetic_order": "none"}, "notes_on_the_results": {"notes": ["Relaxing moves Ga atoms by up to 1.1 Å, so the values are of a face that has rearranged, and may no longer end as it was cut.", "Another cut of this face gives 1.16 J/m²."]}, "run_times": {"this_property": ["The learned potential PET-OMat, first guess at the structure, which DFT may not use (8 atoms): 9 s on 4 vCPUs (AMD EPYC).", "The learned potential PET-OMat, screening and relaxations of candidate slabs, 4 runs (at most 128 atoms): from 33 s (1 face) to 2.6 min (9 faces) on 16 vCPUs, summing to 5.2 min.", "r²SCAN single point, 15 runs (cell with vacuum): from 13 s (32 atoms, 16 k-points) to 4.2 min (64 atoms, 42 k-points) on 16 vCPUs (AMD EPYC), summing to 14 min.", "r²SCAN single point, 13 runs: from 10 s (8 atoms, 80 k-points) to 2.3 min (8 atoms, 1,218 k-points) on 4 vCPUs (AMD EPYC), summing to 7.1 min.", "r²SCAN relaxation in a fixed cell, 6 runs (cell with vacuum): from 13 s (24 atoms, 9 k-points, 4 steps) to 56 s (64 atoms, 6 k-points, 6 steps) on 16 vCPUs (AMD EPYC), summing to 3.0 min.", "r²SCAN single point with band energies, 3 runs (cell with vacuum): from 32 s (32 atoms, 16 k-points, bands at 24 k-points) to 1.8 min (64 atoms, 8 k-points, bands at 18 k-points) on 16 vCPUs (AMD EPYC), summing to 3.1 min.", "r²SCAN single point with band energies (8 atoms, 54 k-points, bands at 1 k-point): 7 s on 4 vCPUs (AMD EPYC).", "HSE06 single point with band energies (8 atoms, 54 k-points, bands at 1 k-point): 17 s on 16 vCPUs (AMD EPYC).", "HSE06 single point, 3 runs (cell with vacuum): from 3.5 min (24 atoms, 6 k-points) to 19 min (48 atoms, 6 k-points) on 16 vCPUs (AMD EPYC), summing to 26 min.", "Together these used 14 vCPU-hours.", "These runs were for 7 cuts of its faces together."]}}